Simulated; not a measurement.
{"formula": "C21H15NO8", "space_group": "P1", "property": "orbital make-up of the electronic states", "method": {"name": "r²SCAN+rVV10, with Löwdin's projections of the states", "program": "our DFT code", "known_error": "In our tests on 61 crystals, our DFT code and VASP agreed within 0.05 eV on a centre and 1 point on a share nine times in ten, but another choice of orbitals often changes a share by 10 to 60% of itself, and typically moves a centre by 0.1 eV, or by 0.3 for an early metal's d and 0.7 for a metal's p."}, "notes": ["Our DFT code projects the states on free atoms' orbitals, made orthogonal by Löwdin's method, and our own script averages over energy, so counts and shares are approximate.", "A shell's centre is the mean energy of the middle 80% of its filled states, over all its element's atoms, and its marks are the means around their 10% and 90% points. Its count includes its share of the bonds, so a formally empty shell has one too.", "Energies are from the valence-band top, and states are counted down to −12 eV. A shell may have gaps between its marks, so its centre is a mean and needn't be a level. Weight in a distant band can pull a mark far out, and the centre too.", "The shares of the highest filled and the lowest empty state are means over any states that are degenerate with them. Those within 0.3 eV can differ, since a flatter band nearby can outweigh that state.", "The rest of the states lies in shells that aren't named, such as most elements' outer s, or in no orbital, as between the atoms.", "The remaining notes are on the crystal's structure and ground state.", "In a crystal of molecules, the gap in r²SCAN+rVV10 was typically 35 to 45% narrower than by G₀W₀ in our tests."], "caution": "Some of these results are doubtful; see the notes after them.", "structure": {"cell": {"a": 6.656, "b": 6.994, "c": 9.662, "alpha": 87.09, "beta": 71.1, "gamma": 87.93}, "sites": [["C", "1a", 0, 0, 0], ["C", "1a", 0.0073, 0.0813, 0.3799], ["C", "1a", 0.064, 0.9926, 0.1338], ["C", "1a", 0.0991, 0.4896, 0.718], ["C", "1a", 0.1011, 0.4843, 0.5724], ["C", "1a", 0.1753, 0.9631, 0.3914], ["C", "1a", 0.2042, 0.9544, 0.5407], ["C", "1a", 0.2334, 0.8768, 0.1428], ["C", "1a", 0.27, 0.3979, 0.7646], ["C", "1a", 0.2811, 0.4171, 0.9062], ["C", "1a", 0.2948, 0.8603, 0.268], ["C", "1a", 0.425, 0.2802, 0.6714], ["C", "1a", 0.4334, 0.3181, 0.9501], ["C", "1a", 0.4861, 0.7304, 0.2528], ["C", "1a", 0.572, 0.1819, 0.7212], ["C", "1a", 0.7584, 0.6571, 0.7782], ["C", "1a", 0.7728, 0.2372, 0.2518], ["C", "1a", 0.7604, 0.6477, 0.6346], ["C", "1a", 0.9254, 0.5784, 0.8197], ["C", "1a", 0.9504, 0.0994, 0.254], ["C", "1a", 0.9331, 0.5621, 0.5315], ["H", "1a", 0.104, 0.9715, 0.7886], ["H", "1a", 0.1699, 0.5064, 0.9845], ["H", "1a", 0.2343, 0.4195, 0.4899], ["H", "1a", 0.3222, 0.7951, 0.0498], ["H", "1a", 0.4318, 0.2587, 0.5602], ["H", "1a", 0.449, 0.3285, 0.0575], ["H", "1a", 0.4953, 0.8196, 0.4429], ["H", "1a", 0.6259, 0.7243, 0.8595], ["H", "1a", 0.6897, 0.0831, 0.6568], ["H", "1a", 0.6862, 0.1294, 0.8949], ["H", "1a", 0.6281, 0.7069, 0.6038], ["H", "1a", 0.7169, 0.4815, 0.1665], ["H", "1a", 0.9166, 0.584, 0.933], ["H", "1a", 0.9218, 0.1638, 0.4733], ["H", "1a", 0.9353, 0.5572, 0.4189], ["O", "1a", 0.0554, 0.016, 0.6463], ["O", "1a", 0.1495, 0.9497, 0.8814], ["O", "1a", 0.3762, 0.8881, 0.5561], ["O", "1a", 0.5433, 0.6221, 0.148], ["O", "1a", 0.5892, 0.735, 0.3438], ["O", "1a", 0.5897, 0.2124, 0.328], ["O", "1a", 0.8181, 0.0494, 0.0065], ["O", "1a", 0.8412, 0.3897, 0.1658], ["N", "1a", 0.5733, 0.202, 0.858]], "relaxed_in": "r²SCAN+rVV10", "starting_structure": "a measured one from the Crystallography Open Database"}, "values": {"filled_shells": {"C 2p": {"electrons_per_atom": 2.6, "centre_eV": -4.81, "lower_mark_eV": -9.5, "upper_mark_eV": -1.0}, "H 1s": {"electrons_per_atom": 0.6, "centre_eV": -6.13, "lower_mark_eV": -10.1, "upper_mark_eV": -2.8}, "O 2p": {"electrons_per_atom": 4.7, "centre_eV": -3.53, "lower_mark_eV": -8.0, "upper_mark_eV": -0.8}, "N 2p": {"electrons_per_atom": 3.5, "centre_eV": -6.68, "lower_mark_eV": -11.1, "upper_mark_eV": -2.5}}, "shares_within_0.3_eV_of_the_valence_band_top_percent": {"C 2p": 88, "O 2p": 6, "N 2p": 5, "the rest": 1}, "shares_within_0.3_eV_of_the_conduction_band_bottom_percent": {"C 2p": 77, "O 2p": 12, "N 2p": 8, "the rest": 3}, "shares_of_the_highest_filled_state_percent": {"C 2p": 88, "O 2p": 6, "N 2p": 5, "the rest": 1}, "shares_of_the_lowest_empty_state_percent": {"C 2p": 78, "N 2p": 9, "O 2p": 9, "the rest": 4}}, "ground_state": {"method": "r²SCAN+rVV10", "program": "our DFT code", "energy_above_hull_meV_per_atom": 198, "magnetic_order": "none"}, "notes_on_the_results": {"notes": ["What a shell has below the lowest energy that is counted, as in the 2s bands of N, O and F, is left out, so its count can be short. That limit may run through a band here, so the marks and centres of H 1s and N 2p may depend on it.", "The remaining notes are on the crystal's structure and ground state.", "Its volume ends 7% smaller than in the measured structure from which it began. The calculation leaves out thermal and zero-point expansion."]}, "run_times": {"this_property": ["Our DFT code, r²SCAN+rVV10 single point with density of states (45 atoms, 48 k-points, 432-point k-mesh for the density of states): 3.0 min on 16 vCPUs (AMD EPYC)."]}}